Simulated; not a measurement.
{"formula": "Ag2Bi2O2SeS", "space_group": "P4mm", "property": "second-order optical susceptibility", "method": {"name": "r²SCAN perturbation theory to third order, for the electrons at low frequency with the ions held", "program": "The DFT code, with our own scripts for the figures over directions", "known_error": "In our tests on CdTe, ZnGeP₂, GaAs and ZnO, whose gaps in r²SCAN are under 1.5 eV, the largest entries were 1.2, 1.2, 1.35 and 3.2 times those measured with infrared light (ZnO's by Zu et al., arXiv:2304.14532), and a smaller entry was far rougher."}, "notes": ["The response has local fields but no excitons, and keeps r²SCAN's own gap, which is about 0.9 eV on its k-mesh, though a mesh can miss the band edges.", "d is half of χ⁽²⁾, in Voigt's notation with x, y and z along a, b and c. Symmetry, and Kleinman's at low frequency, gives the entries that aren't listed, and all change sign in the inverted crystal.", "A powder's d is Kurtz and Perry's root mean square over orientations, which ignores phase matching. The largest d is a size, without its sign.", "Where a cation has a lone pair, as Pb, Bi and Sn can, r²SCAN can greatly overstate the polar distortion, as it did in PbTiO₃ and Sn₂P₂S₆.", "The tests that give the known error had no compound of Bi.", "The values leave out spin–orbit coupling.", "The remaining notes are on the crystal's structure and ground state.", "The ground state's two gaps alone don't show whether spin–orbit coupling has inverted the bands.", "r²SCAN puts Cu's and Ag's filled d levels too high, so such a compound's gap is typically 0.6 to 1.1 eV too narrow, and can close.", "With spin–orbit coupling a gap in r²SCAN is usually too narrow, unless the bands are inverted, so it needn't be nearer the real one than the gap without."], "caution": "Some of these results are doubtful; see the notes after them.", "structure": {"cell": {"a": 3.967, "c": 9.389}, "sites": [["Ag", "2c", 0.5, 0, 0], ["Bi", "1a", 0, 0, 0.356], ["Bi", "1b", 0.5, 0.5, 0.6194], ["O", "2c", 0.5, 0, 0.4865], ["Se", "1a", 0, 0, 0.7914], ["S", "1b", 0.5, 0.5, 0.1914]], "relaxed_in": "r²SCAN", "starting_structure": "a calculated one from the Open Quantum Materials Database"}, "values": {"powder_d_pm_per_V": 6.88, "largest_d_with_pump_and_harmonic_polarised_alike_pm_per_V": 10.4, "light_polarised_for_that_d": "along c", "d_pm_per_V": {"d33": -10.4, "d31": 6.88}, "refractive_indices_for_light_polarised": {"across c": 3.276, "along c": 3.1}, "miller_ratio_pm_per_V": 0.008}, "ground_state": {"method": "r²SCAN", "program": "dft", "energy_above_hull_meV_per_atom": 6, "magnetic_order": "none"}, "notes_on_the_results": {"notes": ["Miller's ratio is the powder's d over the cube of the mean linear susceptibility. The run bounds its own numerical error at 0.03 pm/V in an entry of d.", "A polar vibration, at 9 cm⁻¹, is too near zero to tell whether the crystal would distort."]}, "run_times": {"this_property": ["r²SCAN DFPT Raman tensors and χ⁽²⁾ with their ground state (8 atoms, 108 k-points, 605-point k-mesh for the density and further k-points of its own for the field's response): 1.7 min on 16 vCPUs (AMD EPYC)."]}}